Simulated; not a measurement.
{"formula": "YSc5Ag4", "space_group": "P4/mmm", "property": "relaxed structure and formation energy", "method": {"name": "r²SCAN", "program": "dft", "known_error": "On alloys and other crystals with few anions or none in our tests, it missed measured formation enthalpies by 0.05 eV per atom and volumes by 1.5% on average. Its competing phases and elements may have used any of our builds. Put on one zero, their energies agreed within 0.13 meV per atom in nine of ten, but about one magnetic run in fifty ended in another state."}, "notes": ["A learned potential took the relaxation's first steps, and DFT finished it. No distortion of lower symmetry was looked for, except any that an order of spins or orbitals brings, so the crystal may be unstable against one.", "The hull is built from a list of measured and predicted phases of these elements, in the same method. Most of those were relaxed by a learned potential and then loosely by DFT, which in a few left the potential's cell as it was.", "In our tests the cohesive energies of 22 transition metals missed by 0.4 eV per atom on average, and a compound carries its elements' errors in proportion.", "The states at the Fermi level are averaged over about 0.1 eV.", "A label such as Sc1 counts that element's sites, in the structure's order.", "The formation energy is relative to hcp Y (ferromagnetic in r²SCAN, unlike the real metal; the moments lower that metal by about 40 meV per Y atom), hcp Sc (ferromagnetic in r²SCAN, unlike the real metal; the moments lower that metal by about 40 meV per Sc atom) and fcc Ag.", "Our list of phases has no other structure of this formula, so none was compared.", "r²SCAN can give a metal moments that are too large, or that the real one lacks, and can choose the wrong order."], "caution": "Some of these results are doubtful; see the notes after them.", "values": {"formation_energy_eV_per_atom": -0.19, "energy_above_hull_meV_per_atom": 45, "cohesive_energy_eV_per_atom": 3.76, "band_gap_eV": 0.0, "states_at_fermi_level_per_eV_per_atom": 0.78, "unenhanced_sommerfeld_coefficient_mJ_per_K2_per_mol_of_atoms": 1.84, "density_g_per_cm3": 5.71, "volume_Å3_per_atom": 21.67, "magnetic_order": "antiferromagnetic", "kind_of_order_is_decided_in_this_method": true, "net_moment_μB_per_formula_unit": 0.0, "dimensions_of_bonding": 3, "is_polar": false, "nearest_neighbours_Å": {"Sc–Ag": 2.96, "Y–Sc": 3.41}, "neighbours": {"Y": "8 Sc at 3.41 Å and 4 Y at 3.42 Å [cuboctahedron]", "Sc1": "8 Ag at 2.96 Å and 6 Sc (4 at 3.42 and 2 at 3.44 Å)", "Sc2": "4 Ag at 2.96 Å, 4 Y at 3.41 Å and 5 Sc (4 at 3.42 and 1 at 3.44 Å)", "Sc3": "8 Ag at 2.97 Å and 6 Sc (4 at 3.42 and 2 at 3.44 Å)", "Ag1": "8 Sc (4 at 2.96 and 4 at 2.97 Å) and 5 Ag (4 at 3.42 and 1 at 3.46 Å)", "Ag2": "8 Sc (4 at 2.96 and 4 at 2.97 Å) and 6 Ag (1 at 3.40, 4 at 3.42 and 1 at 3.46 Å)"}, "lowest_mixture_of_other_formulas": [{"formula": "Sc2Ag", "space_group": "Fd-3m", "share_of_atoms": 0.6, "formation_energy_eV_per_atom": -0.195, "structure_is_from": "Alexandria"}, {"formula": "ScAg", "space_group": "Pm-3m", "share_of_atoms": 0.2, "formation_energy_eV_per_atom": -0.266, "structure_is_from": "the Materials Project"}, {"formula": "YAg", "space_group": "Pm-3m", "share_of_atoms": 0.2, "formation_energy_eV_per_atom": -0.323, "structure_is_from": "the Materials Project"}], "energy_above_that_mixture_meV_per_atom": 45}, "structure": {"cell": {"a": 3.417, "c": 18.563}, "sites": [["Y", "1a", 0, 0, 0], ["Sc", "1d", 0.5, 0.5, 0.5], ["Sc", "2h", 0.5, 0.5, 0.1296], ["Sc", "2h", 0.5, 0.5, 0.3149], ["Ag", "2g", 0, 0, 0.2221], ["Ag", "2g", 0, 0, 0.4083]], "relaxed_in": "r²SCAN", "before_relaxation": {"source": "a calculated one from the Alexandria database", "space_group": "P4/mmm", "cell": {"a": 3.421, "c": 18.699}, "sites": [["Y", "1a", 0, 0, 0], ["Sc", "1d", 0.5, 0.5, 0.5], ["Sc", "2h", 0.5, 0.5, 0.1291], ["Sc", "2h", 0.5, 0.5, 0.3141], ["Ag", "2g", 0, 0, 0.2214], ["Ag", "2g", 0, 0, 0.4083]]}}, "notes_on_the_results": {"notes": ["Against the structure on which the magnetic orders were first compared, the lowest one's relaxation strains the crystal by up to 1.2% and shifts atoms by up to 0.10 Å."]}, "run_times": {"relaxation_and_ground_state": ["The learned potential PET-MAD, first guess at the structure, which DFT may not use (10 atoms): 12 s on 4 vCPUs (AMD EPYC).", "r²SCAN single point, 9 runs: from 14 s (10 atoms, 144 k-points, light settings) to 2.2 min (20 atoms, 72 k-points, spin-polarised, light settings) on 4 vCPUs (AMD EPYC), summing to 6.0 min.", "r²SCAN single point, 12 runs (spin-polarised): from 17 s (20 atoms, 81 k-points, light settings) to 73 s (20 atoms, 200 k-points) on 16 vCPUs (AMD EPYC), summing to 6.7 min.", "r²SCAN relaxation, 3 runs (spin-polarised): from 19 s (10 atoms, 162 k-points, 5 steps) to 84 s (20 atoms, 200 k-points, 4 steps) on 16 vCPUs (AMD EPYC), summing to 2.3 min.", "r²SCAN single point with band energies (10 atoms, 400 k-points, bands at 130 k-points, spin-polarised): 37 s on 16 vCPUs (AMD EPYC).", "Together these used 3.0 vCPU-hours."]}}